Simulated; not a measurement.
{"formula": "MoS0.733Te1.267", "space_group": "P6_3/mmc", "property": "random alloy", "of": {"alloy": "Mo(S1-xTex)2", "x": 0.633}, "method": {"name": "r²SCAN+rVV10 on a special quasirandom cell of 90 atoms, at 0 K and without the entropy of mixing; the gap is HSE06's without spin–orbit coupling, self-consistent on one k-point, plus what a dense mesh adds in the end members, and with degenerate band edges averaged", "program": "The DFT code, and icet 4.0 for the arrangement", "known_error": "In our tests on 150 semiconductors to which it gave 1 to 4 eV, HSE06 missed the measured gap by 0.3 eV on average, and was up to about 1 eV too narrow in ionic ones; in 15 alloys, mostly of tetrahedral semiconductors, its bowing was 0.2 eV off on average."}, "notes": ["The distances are means over each shared site's 3 nearest atoms.", "The formation energy is relative to bcc Mo, trigonal Te and orthorhombic S₈.", "Our list of phases has no other structure of this formula, so none was compared.", "Coordinates of k are in the reciprocal axes of the conventional cell."], "values": {"band_gap_eV": 1.32, "band_gap_with_spin_orbit_eV": 1.31, "gap_type": "indirect", "valence_top_at": "Γ", "conduction_bottom_at": "near k = (0.18, 0.18, 0)", "least_direct_gap_eV": 1.58, "gaps_to_the_conduction_edge_at_other_points_eV": {"K": 1.44}, "bowing_at_this_x_eV": 0.05, "end_members_gaps_in_this_structure_eV": {"MoS2": 1.47, "MoTe2": 1.24}, "mixing_energy_meV_per_atom": 26.8, "interaction_parameter_eV_per_shared_site": 0.173, "formation_energy_eV_per_atom": -0.531, "density_g_per_cm3": 6.66, "volume_Å3_per_atom": 23.38, "volume_above_vegards_law_percent": 3.1, "mean_nearest_neighbour_distances_Å": {"Mo–S": 2.41, "Mo–Te": 2.72}}, "structure": {"cell": {"a": 3.392, "c": 14.074}, "sites": [["Mo", "2c", "1/3", "2/3", 0.25], [{"S": 0.367, "Te": 0.633}, "4f", "1/3", "2/3", 0.6283]], "relaxed_in": "r²SCAN+rVV10", "starting_structure": "one between the relaxed MoS2 and MoTe2, both begun in the structure of MoS2, which is a measured one from the Crystallography Open Database"}, "ground_state": {"method": "r²SCAN+rVV10", "program": "dft", "energy_above_hull_meV_per_atom": 27}, "notes_on_the_results": {"notes": ["The structure is the supercell's average, in MoS2's symmetry, and the atoms lie up to 0.37 Å from its sites. A learned potential took the relaxation's first steps, and DFT finished it."]}, "run_times": {"this_property": ["r²SCAN+rVV10 single point, 5 runs (6 atoms): from 6 s (432 k-points) to 21 s (120 k-points) on 4 vCPUs, summing to 68 s.", "r²SCAN+rVV10 relaxation, 5 runs (6 atoms): from 13 s (432 k-points, 4 steps) to 36 s (98 k-points, 10 steps) on 4 vCPUs, summing to 2.0 min.", "r²SCAN+rVV10 relaxation (90 atoms, 2×2×2 k-mesh, 7 steps): 34 min on 16 vCPUs (Intel Xeon).", "r²SCAN+rVV10 single point with band energies, 7 runs (6 atoms): from 4 s (98 k-points, bands at 21 k-points) to 14 s (15 k-points, bands at 4 k-points) on 4 vCPUs, summing to 54 s.", "r²SCAN+rVV10 single point with band energies (90 atoms, 1 k-point, bands at 5 k-points): 3.3 min on 16 vCPUs (AMD EPYC).", "The learned potential PET-MAD, first guess at the structure, which DFT may not use (6 atoms): 13 s on 4 vCPUs (AMD EPYC).", "The learned potential PET-MAD, relaxations of the shaken end members, with the choice of their supercell (90 atoms): 44 s on 4 vCPUs (AMD EPYC).", "HSE06 single point with band energies, 4 runs (6 atoms, bands at 4 k-points): from 20 s (15 k-points) to 60 s (128 k-points) on 16 vCPUs, summing to 3.0 min.", "icet and the learned potential PET-MAD, search for a special quasirandom structure, and its relaxation to start DFT from (90 atoms): 1.7 min on 4 vCPUs (AMD EPYC).", "r²SCAN+rVV10+SOC single point with band energies, 2 runs (6 atoms, 15 k-points, bands at 4 k-points): 30 to 56 s each on 4 vCPUs (Intel Xeon).", "HSE06 single point with unfolded bands (90 atoms, 1 k-point, bands at 3 k-points): 45 min on 32 vCPUs (AMD EPYC).", "Together these used 35 vCPU-hours.", "Its runs, timed or not, include those on its pure end members."]}}